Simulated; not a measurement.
{"formula": "K4PaNp3O12", "space_group": "C2/m", "property": "refractive index and optical absorption", "method": {"name": "r²SCAN by independent particles, moved to HSE06's gap, without excitons, local fields, phonons or spin–orbit coupling", "program": "dft", "known_error": "We have no test on magnets, and in our tests on 54 other crystals with direct gaps over 1.2 eV, it missed the refractive index measured below the gap by 3% on average."}, "notes": ["Spin–orbit coupling, which is left out, splits a partly filled f shell, and may change the gap and this spectrum markedly.", "The onsets share the error of HSE06's gap. We have no test on such magnets, and in our tests on four magnetic dioxides of actinides HSE06 missed the measured gap by 0.3 eV on average.", "Coordinates of k are in the reciprocal axes of the conventional cell.", "The remaining notes are on the crystal's structure and ground state.", "Few compounds of Pa have been made, so a missing competing phase is likelier than usual.", "A partly filled 5f shell has several states in r²SCAN, and a calculation can end in one that is up to 0.1 eV per atom above the lowest, with another gap and another ranking of the magnetic orders. An order of the 5f electrons can distort a crystal far more here than it really does: in our tests it strained a cubic one by 3.5%.", "The ground state's moments on neptunium are the spins alone, without the orbital moments that spin–orbit coupling brings. The real moments on neptunium, and their order, may be quite different, or they may vanish.", "r²SCAN puts the filled 5f levels of neptunium too high and the empty ones too low, so the real gap may be much wider than r²SCAN's, as it was by 1.5 to 2 eV in our tests of three dioxides.", "With spin–orbit coupling a gap in r²SCAN is usually too narrow, so it needn't be nearer the real one than the gap without.", "r²SCAN can choose the wrong magnetic order, or give one to a crystal that really has none."], "caution": "Some of these results are doubtful; see the notes after them.", "values": {"refractive_index_at_long_wavelengths": 1.99, "electronic_permittivity": 3.95, "refractive_index_at_589_nm": 2.05, "refractive_index_at_589_nm_by_polarisation": {"along b": 2.01, "nearly perpendicular to the bc plane": 2.02, "at 3° from c": 2.12}, "birefringence_at_long_wavelengths": 0.064, "birefringence_at_589_nm": 0.111, "abbe_number": 19, "onset_of_direct_absorption_at_1_per_μm_eV": 3.22, "onset_above_band_gap_eV": 0.21, "onset_of_direct_absorption_at_10_per_μm_eV": 3.25, "direct_absorption_at_589_nm_per_μm": 0, "efficiency_of_an_ideal_solar_cell_0.5_μm_thick_by_direct_absorption_percent": 2.8}, "structure": {"cell": {"a": 12.159, "b": 8.61, "c": 8.609, "beta": 134.89}, "sites": [["K", "4e", 0.25, 0.25, 0], ["K", "4f", 0.25, 0.25, 0.5], ["Pa", "2a", 0, 0, 0], ["Np", "2b", 0, 0.5, 0], ["Np", "2c", 0, 0, 0.5], ["Np", "2d", 0, 0.5, 0.5], ["O", "4g", 0, 0.258, 0], ["O", "4h", 0, 0.2348, 0.5], ["O", "4i", 0.0059, 0, 0.252], ["O", "4i", 0.2516, 0, 0.2444], ["O", "4i", 0.2581, 0, 0.7623], ["O", "4i", 0.4964, 0, 0.7331]], "relaxed_in": "r²SCAN", "starting_structure": "a calculated one from the Alexandria database"}, "ground_state": {"method": "r²SCAN", "program": "dft", "energy_above_hull_meV_per_atom": 37, "magnetic_order": "ferrimagnetic", "kind_of_order_is_decided_in_this_method": false}, "notes_on_the_results": {"notes": ["Every transition is moved up by 2.35 eV, which makes the least direct gap 3.05 eV, as in HSE06. The band gap in HSE06 is 3.01 eV, and without phonons nothing is absorbed between the two. The calculated cell is nearly 4 copies of a smaller one, whose bands it folds together, so the least direct gap here may be an indirect gap of that smaller cell.", "The transition across r²SCAN's least direct gap, at a point near k = (0.3, 0, −0.01) in this cell's folded zone, is forbidden or nearly so: its Kane energy 2|p|²/m is under 0.01 eV. No transition at that point up to 3.0 eV higher has a mean Kane energy of 1 eV.", "Some polarisation reaches 1 per μm at 3.08 eV, and at 3.52 eV all of them do, a spread of 0.44 eV. The first polarisation lies at 3° from c and the last nearly perpendicular to the bc plane, 80° apart. In between, the strongest absorption falls back to 0.07 per μm, at 3.18 eV.", "Up to 10 eV, the mean ε₂, smoothed by 0.1 eV, has peaks of 1.7 at 3.3 eV, 0.38 at 4.0 eV, 0.70 at 4.8 eV and 5.6 at 8.5 eV.", "Sunlight (AM1.5G) offers 1.8 mA/cm² above the band gap of 3.01 eV, of which a film 500 nm thick on a mirror, with no reflection at its front, absorbs 1.1. With only the radiative loss of a perfect absorber with that gap, a film's efficiency would be 2.8%. That is as uncertain as the absorption near the edge.", "The shift exceeds the gap that it corrects, so the strength of the absorption near the edge is uncertain. Where that absorption is strong, the index is uncertain too, even at long wavelengths. In a magnet one shift for all transitions is crude, and those within an ion's own shell, which colour many such crystals, are missing. With Pa and Np, spin–orbit coupling could lower the edge by anything from almost nothing to about 1.2 eV, and no value from this spectrum is corrected for that. If p, d or f levels of Pa and Np form a band edge, spin–orbit coupling mixes them, which can brighten a weak or forbidden transition, though not one that parity forbids, and can shrink the spread between polarisations. r²SCAN misplaces the f levels of Pa and Np, so the transitions from or to them are unreliable.", "The remaining notes are on the crystal's structure and ground state.", "The crystal's relaxation began in space group Im-3m with 20 atoms in the primitive cell, and didn't keep that symmetry.", "The magnetic order is undecided, since most of the net moment is that of Np spins, alone or in chains or layers, on which the other spins' couplings largely cancel, and no order was obtained that differs only in that these alternate.", "Against the structure on which the magnetic orders were first compared, the lowest one's relaxation shifts atoms by up to 0.13 Å."]}, "run_times": {"this_property": ["HSE06 single point with band energies, 2 runs (20 atoms, 3×3×3 k-mesh, bands at 8 k-points, spin-polarised): 9.5 to 67 min each on 16 vCPUs (Intel Xeon).", "PBEsol+U single point, 2 runs (20 atoms, 2×2×2 k-mesh, spin-polarised): 17 to 74 s each on 4 vCPUs (AMD EPYC).", "PBEsol+U search for the lowest filling of the orbitals (20 atoms, 2×2×2 k-mesh, spin-polarised, light settings): 2.7 min on 4 vCPUs (AMD EPYC).", "r²SCAN single point with independent-particle optics, 2 runs (20 atoms, 108 k-points, spin-polarised): 85 s (1 k-point for the optics, 75 empty bands) and 30 min (114 empty bands, k·p interpolation between the k-points) on 16 vCPUs (Intel Xeon).", "Together these used 29 vCPU-hours."]}}